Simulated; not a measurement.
{"formula": "RbCu(SO4)2", "space_group": "P-1", "property": "spin–orbit splittings at the band edges", "method": {"name": "r²SCAN with spin–orbit coupling", "program": "dft", "known_error": "In our tests on 11 semiconductors with no atom heavier than tellurium, r²SCAN's split-off energies were typically 5% under the measured ones (in Carrier and Wei, arXiv:cond-mat/0403409), while its gaps are usually too narrow, and its spin splittings have had only one test against measurement (Sakano et al., arXiv:1205.3005)."}, "notes": ["The bands, and so the gap, were made self-consistent with spin–orbit coupling, with no atom moved.", "The crystal has an inversion, which with time reversal keeps every level twofold, so no band's spins are split.", "Coordinates of k are in the reciprocal axes of the conventional cell.", "The remaining notes are on the crystal's structure and ground state.", "In our tests on oxides and fluorides of Cu or Ag that is beyond divalent, the gap in r²SCAN was typically 45 to 65% narrower than HSE06's, which may itself be too wide."], "caution": "The crystal's structure or ground state is in some doubt; see the notes after the results.", "values": {"r²SCAN_gap_without_the_coupling_eV": 1.1, "r²SCAN_gap_with_the_coupling_eV": 1.09, "valence_top_at": "near k = (0.5, 0.5, 0.04)", "conduction_bottom_at": "Γ", "valence_spin_splitting_meV": 0, "valence_spin_splitting_coefficient_α_eV_Å": 0, "conduction_spin_splitting_meV": 0, "conduction_spin_splitting_coefficient_α_eV_Å": 0}, "structure": {"cell": {"a": 4.343, "b": 5.045, "c": 8.905, "alpha": 69, "beta": 83.42, "gamma": 68.96}, "sites": [["Rb", "1a", 0, 0, 0], ["Cu", "1g", 0, 0.5, 0.5], ["S", "2i", 0.4023, 0.6521, 0.7036], ["O", "2i", 0.199, 0.712, 0.5613], ["O", "2i", 0.248, 0.5506, 0.3146], ["O", "2i", 0.2964, 0.4801, 0.856], ["O", "2i", 0.3944, 0.9474, 0.694]], "relaxed_in": "r²SCAN", "starting_structure": "a calculated one from the Alexandria database"}, "ground_state": {"method": "r²SCAN", "program": "dft", "energy_above_hull_meV_per_atom": 31, "magnetic_order": "none"}, "notes_on_the_results": {"notes": ["Without the coupling, neither edge is a threefold level that lies clear of the other bands, so no split-off energy is given.", "The remaining notes are on the crystal's structure and ground state.", "The crystal's relaxation moved far from the starting structure."]}, "run_times": {"this_property": ["r²SCAN+SOC single point with band energies (12 atoms, 72 k-points, with a search for the band edges over many further k-points): 8 s on 16 vCPUs (AMD EPYC)."]}}